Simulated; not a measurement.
{"formula": "SrMg2S3", "space_group": "P-3m1", "property": "point defect", "of": {"defect": "interstitial H"}, "method": {"name": "r²SCAN supercell at one k-point, searched from several starting structures in PBEsol, corrected for its size, and set against HSE06's band edges", "program": "VASP 6.6.1, with our DFT code for the band edges and the permittivity, and pydefect 0.10.1 for the correction", "known_error": "Hydrogen's levels were 0.07 eV from measured ones on average in eight semiconductors, though in wide gaps it came out deep where a shallow state is also seen; formation energies were 0.5 eV off for Schottky and Frenkel pairs, nearly all in halides, and a like calculation of neutral oxygen vacancies was 0.8 eV off."}, "notes": ["Charges from +1 to −1 were calculated, in a supercell of 54 atoms whose images lie 11.6 Å apart. There, at one mean-value k-point, away from Γ, VASP relaxed twelve defect structures with PBEsol, and then, with r²SCAN, the best at each charge that the defect held. A relaxation stops, often at its first step in the second functional, once it is predicted to gain under 4 meV more in the first or 8 meV in the second, and that gain is counted. One that runs out of steps may have up to 50 meV left. The size correction (after Kumagai and Oba) uses a static permittivity of 13.7 to 15.2 by axis.", "Only its likeliest places were calculated, so a lower one may have been missed. Only the nearest neighbours are listed, so longer bonds may be left out. HSE06 often makes so wide a gap too narrow, by a few tenths of an eV or, in the widest, by over 2 eV, so levels may lie further from one edge or both than is given, and one just inside the true gap may be missed. The edges' error also passes into the formation energies of charged states, and of those with a shallow or localised carrier.", "The remaining notes are on the crystal's structure and ground state.", "The gap in r²SCAN is typically 20 to 30% too narrow, by our tests."], "values": {"host_band_gap_eV": 3.54, "stable_charges": [1, -1], "transition_levels": [{"charges": "+1/-1", "above_valence_band_eV": 2.08, "below_conduction_band_eV": 1.45}], "formation_energy_with_fermi_level_at_valence_band_top_eV": {"+1": -0.13, "0": 2.77, "-1": 4.04}, "formation_energy_with_fermi_level_in_mid_gap_eV": 1.64, "growth_for_these_energies": {"favours_the_defect": "most", "chemical_potentials_from_elements_at_0_K_eV": {"H": -0.71}, "in_equilibrium_with": ["H₂ gas at 1000 K and 1 bar"]}}, "structure": {"cell": {"a": 3.875, "c": 9.542}, "sites": [["Sr", "1a", 0, 0, 0], ["Mg", "2d", "1/3", "2/3", 0.3461], ["S", "1b", 0, 0, 0.5], ["S", "2d", "1/3", "2/3", 0.8029]], "relaxed_in": "r²SCAN", "starting_structure": "a calculated one from the Open Quantum Materials Database"}, "ground_state": {"method": "r²SCAN", "program": "our DFT code", "energy_above_hull_meV_per_atom": 76, "magnetic_order": "none"}, "notes_on_the_results": {"notes": ["Aligned by the mean electrostatic potential, HSE06's valence-band top lies 0.43 eV below r²SCAN's, and its conduction-band bottom 0.12 eV above r²SCAN's, whose gap is 2.99 eV with the supercell's settings. Unless it is said below, a deep level stays put while those edges move, so its depth changes by that edge's shift.", "The level (+1/−1) takes more than one electron at once (negative U), and there the charge 0 lies 0.82 eV higher.", "At a charge of +1, it has 1 S at 1.37 Å. At a charge of −1, it has 3 Sr at 2.23 Å, 1 Mg at 2.33 Å and 3 S at 2.69 Å.", "H₂ is taken as no richer than at 1000 K and 1 bar, and all else is at 0 K. Steam and hydrogen's other gaseous compounds are counted only as solids at 0 K, so in a crystal that hydrogen reduces easily the true formation energy is higher. With the Fermi level less than 0.13 eV above the valence-band top its energy is below zero, so it would form until it had pushed the Fermi level back."]}, "run_times": {"this_property": ["Our DFT code, r²SCAN single point (6 atoms, 72 k-points): 7 s on 4 vCPUs (Intel Xeon).", "Our DFT code, HSE06 single point with band energies (6 atoms, 50 k-points, bands at 2 k-points): 9 s on 16 vCPUs (AMD EPYC).", "Our DFT code, r²SCAN single point with band energies (6 atoms, 144 k-points, bands at 4 k-points): 8 s on 4 vCPUs (Intel Xeon).", "Our DFT code, r²SCAN DFPT Γ-point phonons, permittivity and Born charges with their ground state (6 atoms, 72 k-points, further k-points of its own for the field's response): 21 s on 4 vCPUs (Intel Xeon).", "pydefect, finite-size charge corrections, 12 runs: 2 to 3 s each on 4 vCPUs (AMD EPYC), summing to 30 s.", "Its runs, timed or not, include those on the perfect crystal, and any on an element, but not those behind its hull of competing phases."]}}